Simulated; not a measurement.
{"title": "Selective deposition: HfCl₄ [hafnium tetrachloride] on a layer of the inhibitor Si(nPr)(OMe)₃ [trimethoxy(propyl)silane] on amorphous SiO₂ with 4.1 OH per nm²", "layer": {"each_molecule_binds_by": "Si(nPr)(OMe)₃ + H* → SiC₅H₁₃O₂* + CH₄O", "molecules_in_the_full_cell": 4, "molecules_per_nm2": 2.8, "note": "The layer is taken as given here, whether or not it would form and last at a process's temperature."}, "notation": "A star marks what is bound to the surface, and an inhibitor's group is written as its formula in square brackets.", "series": [{"series": "Selective deposition: HfCl₄ [hafnium tetrachloride] on a layer of Si(nPr)(OMe)₃ [trimethoxy(propyl)silane] on each surface", "what_changes": "the surface"}, {"series": "Selective deposition: each precursor on a layer of Si(nPr)(OMe)₃ [trimethoxy(propyl)silane] on amorphous SiO₂ with 4.1 OH per nm²", "what_changes": "the precursor"}, {"series": "Selective deposition: HfCl₄ [hafnium tetrachloride] on a layer of each inhibitor on amorphous SiO₂ with 4.1 OH per nm²", "what_changes": "the inhibitor"}], "method": {"slab": "The slab was cut from a glass that the learned potential PET-MAD-S 1.6 quenched from the melt, and that r²SCAN+rVV10 relaxed to zero stress. Its lower part is held, and the cut bonds there are capped with H or OH. That potential chose which silanols to condense, and annealed the top, and r²SCAN+rVV10 then chose among several forms. Learned potentials proposed the layer's packing. For this record DFT relaxed all but the 34 held atoms of the slab's 181 (Si₃₃C₂₀H₆₀O₆₈), in a periodic cell of 12.05 by 12.04 Å at 91° (1.45 nm²) that is 30 Å high. Those atoms and that height are the full layer's.", "dft": "Plane-wave PAW DFT, with a cutoff of 540 eV (around which the plane waves fade out), the Γ point alone, Gaussian smearing of 0.01 eV and a dipole correction. Each gas is one molecule in a box, at the same cutoff. Structures were converged on r²SCAN+rVV10's own forces, to 0.05 eV/Å, or at worst 0.1, unless a doubt says otherwise, by our optimiser, in which a learned potential only chooses the next point. Each energy is then a single point with a search for lower electronic states, magnetic ones included. The values in HSE06-D3(BJ), optB88-vdW, rev-vdW-DF2 and ωB97M-V are such single points on r²SCAN+rVV10's structures, and not those methods' own minima or saddles.", "search": "The structures were proposed by the potential PET-MAD (PET-MAD-S 1.6, learned from r²SCAN without spin), with D3(BJ) added. For binding, the whole precursor was dropped on the layer from up to 32 starts, and the lowest were briefly annealed with the layer. A reaction's own start counts as bound too, unless the potential's way in to it has a hump that would hinder it. A lower start behind such a hump is noted, or listed as a reaction if it binds by over 1.8 eV. Each search's energies count from the lowest, in DFT, of a few forms of the layer alone, among them any lower one that it had itself made. These reactions were searched, unless a note says otherwise: the sort that is fastest on the clean face and up to two others, at the roomiest places that the layer leaves, and the likeliest of a few sorts of attack on the inhibitor. For each, the precursor was lowered into the layer from up to 32 starts, held with its bonds half made, and annealed. The lowest structures were climbed to saddles, or scanned along those bonds. Where the top was low, the precursor was also drawn back out by stages, to look for a higher point on its way in. DFT then converged the best path's top and its products, but didn't follow the path between them. A saddle has a negative curvature in DFT along the reacting bonds, and may have soft unstable motions besides. Where none was reached, the top is a structure that springs held, without the springs' energy, which can lie above or below the true saddle. Where the way in has a top too, the values are for the one whose free energy at 500 K is estimated to be higher, and each rate takes whichever is higher by its own method and temperature. Where DFT's top came out low enough for the way in to matter, that way was searched again, and its hump is given if DFT has it over 0.1 eV above the top. A second learned potential also annealed some of the best structures, and its structure is used where DFT found that clearly lower. Where that had lowered a saddle much, its products were also relaxed from there, and are given if they're clearly lower. A lower pose or path, or another reaction altogether, may exist.", "warnings": "The optimiser's points go through the program's interface for dynamics, which can warn of a trajectory's energy whenever the search jumps to an unrelated structure. A real change of electronic state at a given structure shows against its single point, and is then listed as a doubt.", "states": "All of these are r²SCAN+rVV10's, unless a key names another method. An atom's number is its place in the cell, and a bonded neighbour is any atom within about 1.3 times the sum of the covalent radii, which at a saddle can be a mere contact. Energies count from the surface before the step, with any arriving gas far away. A slab's gap and edges are those of the whole thin slab at its k-points, surface states and underside included, so they aren't the material's own. The dipole is the whole cell's, and is positive where its positive end is on top. The room above a site is the mean distance to the inhibitors' nearest heavy atom from points 1.5, 3 and 4.5 Å above it, each counted up to 6 Å. Positions are those of the precursor and the atoms that hold it, with the vacuum along +z.", "rates": "Rates are by transition-state theory, from each named method's energies on r²SCAN+rVV10's structures, with a value for each temperature. The spread is the range of the methods' logarithms. rev-vdW-DF2 and optB88-vdW are close kin, so their agreement shows little. Gases are ideal, with their translation, rigid rotation, symmetry number and spin. Calculated vibrations are r²SCAN+rVV10's harmonic ones, of the whole molecule and of the surface's light atoms that it engages. A small imaginary one counts as real, and any under 50 cm⁻¹ is raised to that. Vibrations from the clean face are r²SCAN+rVV10's harmonic ones for the same sort of state without the inhibitor, so they leave out any entropy that crowding takes. Estimated vibrations come from a rule of ours, which turns a gas's rigid motions into soft vibrations and is fitted to calculated ones, so their prefactors are only typical ones. On 919 calculated states, most of them outside that fit, it misses the free energy's thermal part by 12% on average (about 13-fold in a rate at 280 °C), and by far more with bulky ligands, so it's shifted to match a like calculated state where there is one. Every site is taken to cover 0.2 nm², to match the calculated one, to ignore its neighbours and to trap each molecule that strikes it while it's empty. Desorption follows from that by detailed balance. “At once” marks a constant over kT/h, about 10¹³ s⁻¹, where this theory fails and no spread is given. A reaction's rate is how fast an unreacted site is converted for good, if that were its only reaction. A product can fall back until its by-product leaves, or until a further step uses it up, which is assumed to take a second. Only the time that a site spends unreacted is counted, so a rate can exceed that step's. The rate includes the wait for a molecule, so it can't exceed the collisions, and methods that all reach that limit may still differ on the barrier. Tunnelling, other conformers and a weakly bound molecule's free gliding are left out, so the spread isn't the whole error. These are single steps on an ideal face, and not rates of growth."}, "known_errors": ["This method's transition states missed our check against measurements: r²SCAN+rVV10 put 18 of 19, mostly of small molecules on silicon and metals, lower against the gas than experiments do, and was off by 0.38 eV on average (76% of their mean size, or 3.7 decades in a rate at 250 °C), and rev-vdW-DF2 by 0.30 eV (59%). A second check judged r²SCAN+rVV10's mean errors by pass marks that we fixed beforehand. Its measurements are mostly of small molecules, and its desorptions mostly of weakly bound ones, near 200 K. The 55 free-energy barriers to desorption from metals were 22% off, mostly too high, which passes, but is no better than guessing one value for all (rev-vdW-DF2 was 30% off, mostly too low, and misses). Without Au and Ag r²SCAN+rVV10's error is 32%, which would miss. The 31 on bare oxides and graphite were 18% off, which passes (rev-vdW-DF2 was 29% off, and misses). The 20 prefactors of desorption were 1.5 decades off, mostly too high, which only just passes, but is no better than guessing one value for all. The 16 free-energy barriers to a first reaction on metals were 26% off, mostly too low, which misses (rev-vdW-DF2 was 26% off, mostly too low, and misses). The 14 free-energy barriers to a layer's decomposition on metals were 51% off, mostly too high, which misses, and is no better than guessing one value for all (rev-vdW-DF2 was 50% off, and misses). The worst was four times too high, in a perfect layer that left its fragments no free site, and 3 more layers gave no value. The 10 chances that a precursor reacts at a collision were 4.2 decades off, too high in 8, which misses, and is no better than guessing one value for all (rev-vdW-DF2 was 4.0 decades off, too high in 8, and misses). About half of those references are our estimates from the dose that saturates a face, whereas the calculation is for its best site. The 12 chances that H₂ or CH₄ reacts at a collision with a metal were 1.6 decades off, too high in 12, which passes (rev-vdW-DF2 was 1.0 decades off, too high in 10, and passes). The 43 full layers' densities were 27% off, which misses. On metals the outcome was right for 42 of 43 molecules that react on heating, and 18 of 27 that leave whole, which misses. Another 5 of its slowest cases hadn't ended. No rate was checked for a precursor of Mo, Ru or Hf, on a native oxide, or for any precursor on a layer.", "The layer is one packing in a small periodic cell, on an ideal slab, and a missing molecule repeats in every cell. A real layer has a range of gaps, and boundaries and dirt, and can spread aside to make room. A co-reactant can also change it, as by hydrolysing a silane's remaining ligands. So these numbers don't say whether a real film grows. No barrier in a layer has been checked against a measurement.", "Forty cases on layers were searched again, from another seed and with twice the effort. In r²SCAN+rVV10, 76 bound states moved by 0.06 eV on average (5% of the binding), and three were lower by 0.2 to 0.9 eV. 126 reactions' tops moved by 0.15 eV (13% of their mean distance from the gas's level): 12 were lower by 0.2 to 1.3 eV, and 14 higher by 0.2 to 1.0. So the fastest rate at 250 °C moved over a hundredfold on 17 of 75 faces. Both searches share their potentials and their rules for sites, and can miss the same path.", "Outside the rates, energies are electronic ones, extrapolated to no smearing, with no zero-point, thermal or entropy terms and no spin–orbit coupling. They hold for this slab and coverage, and the slab's size wasn't varied for this case.", "These are calculated steps on ideal slabs, and no forecast of whether or where a film grows, even where the methods agree. A rule that we built on such steps called 22 of 50 published cases of selective deposition rightly (44%), where always saying “no selectivity” gets 25.", "The SiO₂ slab isn't in its lowest form. The values here count from the slab as it was prepared, unless they say otherwise."], "doubts": ["This is one patch of 1.5 nm² of one glass, whose sites differ from each other and from other patches'. It has strained small rings, and hollows about 5 Å deep."], "on_the_full_layer": {"the_layer_alone": {"room_above_the_roomiest_site_Å": 2.5, "gap_eV": {"r²SCAN+rVV10": 5.31, "HSE06-D3(BJ)": 6.31}, "band_edges_from_the_vacuum_eV": {"r²SCAN+rVV10": {"highest_filled": -6.47, "lowest_empty": -1.16}, "HSE06-D3(BJ)": {"highest_filled": -7.2, "lowest_empty": -0.89}}, "dipole_e_Å": 0.1}, "binding": {"value": {"quantity": "adsorption energy of the whole precursor, which is negative where it binds", "eV": {"r²SCAN+rVV10": -0.94, "HSE06-D3(BJ)": -0.94, "optB88-vdW": -1.01, "rev-vdW-DF2": -0.78, "ωB97M-V": -1.05}, "agreement": "The slab's 5 methods with dispersion agree on the sign, and span 0.27 eV, or 29% of r²SCAN+rVV10's value."}, "held_by": "bonding of its Hf to an inhibitor's O", "shortest_distances_Å": {"its Hf to an inhibitor's O": 2.26}, "height_of_its_Hf_above_the_undisturbed_layer's_highest_heavy_atom_Å": 0.4, "bader_charge_of_the_bound_molecule_e": -0.06}, "reactions": [{"sort": "exchange of its Cl with the face's O–H", "equation": "O–H* + HfCl₄ → O–HfCl₃* + HCl", "outcome": "DFT converged a saddle. On the way in between the inhibitors, the potential found no hump that lay above both its own top of the reaction and a level 1.1 eV under the gas.", "doubts": ["Some of these results are doubtful; see the notes after them."], "values": [{"quantity": "energy of the saddle, from the layer and the gas apart", "eV": {"r²SCAN+rVV10": 0.02, "HSE06-D3(BJ)": 0.09, "optB88-vdW": 0.13, "rev-vdW-DF2": 0.4, "ωB97M-V": -0.2}, "agreement": "The slab's 5 methods with dispersion disagree on the sign, and span 0.60 eV."}, {"quantity": "barrier, from the bound precursor to the saddle", "eV": {"r²SCAN+rVV10": 0.96, "HSE06-D3(BJ)": 1.03, "optB88-vdW": 1.14, "rev-vdW-DF2": 1.17, "ωB97M-V": 0.85}, "agreement": "The slab's 5 methods with dispersion span 0.32 eV, or 33% of r²SCAN+rVV10's value."}, {"quantity": "that top less the same reaction's on the clean face, each from its own reactants apart, in its own cell and at its own best site, which needn't be the same one", "eV": {"r²SCAN+rVV10": 0.75, "HSE06-D3(BJ)": 0.83, "optB88-vdW": 0.83, "rev-vdW-DF2": 0.86, "ωB97M-V": 0.52}, "agreement": "The slab's 5 methods with dispersion agree on the sign, and span 0.34 eV, or 45% of r²SCAN+rVV10's value."}, {"quantity": "reaction energy with all the products on the surface, from the layer and the gas apart", "eV": {"r²SCAN+rVV10": -0.14, "HSE06-D3(BJ)": -0.07, "optB88-vdW": -0.05, "rev-vdW-DF2": 0.22, "ωB97M-V": -0.38}, "agreement": "The slab's 5 methods with dispersion disagree on the sign, and span 0.60 eV, or 429% of r²SCAN+rVV10's value."}, {"quantity": "reaction energy with its last product in the gas, from the layer and the gas apart", "eV": {"r²SCAN+rVV10": 0.27, "HSE06-D3(BJ)": 0.27, "optB88-vdW": 0.38, "rev-vdW-DF2": 0.54, "ωB97M-V": -0.01}, "agreement": "The slab's 5 methods with dispersion lie on both sides of zero, and span 0.55 eV, or 204% of r²SCAN+rVV10's value."}], "states": [{"state": "the reaction's top", "energy_eV": 0.02, "lengths_Å": {"H93–Cl184": 1.7, "Hf182–O92": 2.22, "O92–H93": 1.07, "Hf182–Cl184": 3.31}, "height_of_its_Hf_above_the_undisturbed_layer's_highest_heavy_atom_Å": -2.5, "bonded_neighbours_Å": {"O92": "H93 1.07, Si72 1.65, Hf182 2.22", "H93": "O92 1.07", "Hf182": "O92 2.22, O136 2.26, O131 2.28, Cl185 2.34, Cl183 2.38, Cl186 2.39", "Cl184": "none"}, "bader_charges_e": {"O92": -1.5, "H93": 0.6, "Hf182": 2.58, "Cl184": -0.7}, "gap_eV": {"r²SCAN+rVV10": 4.18, "HSE06-D3(BJ)": 5.21}, "dipole_e_Å": -0.2}, {"state": "the products on the surface", "energy_eV": -0.14, "lengths_Å": {"H93–Cl184": 1.35, "Hf182–O92": 2.07, "O92–H93": 1.56, "Hf182–Cl184": 4.0}, "height_of_its_Hf_above_the_undisturbed_layer's_highest_heavy_atom_Å": -2.5, "bonded_neighbours_Å": {"O92": "Si72 1.63, Hf182 2.07", "H93": "Cl184 1.35", "Hf182": "O92 2.07, O131 2.28, O136 2.31, Cl185 2.34, Cl183 2.37, Cl186 2.40", "Cl184": "H93 1.35"}, "bader_charges_e": {"O92": -1.5, "H93": 0.43, "Hf182": 2.57, "Cl184": -0.47}, "gap_eV": {"r²SCAN+rVV10": 4.5, "HSE06-D3(BJ)": 5.6}, "dipole_e_Å": -0.17}, {"state": "the surface without what leaves", "energy_eV": 0.27, "lengths_Å": {"Hf182–O92": 1.99}, "height_of_its_Hf_above_the_undisturbed_layer's_highest_heavy_atom_Å": -2.6, "bonded_neighbours_Å": {"O92": "Si72 1.62, Hf182 1.99", "Hf182": "O92 1.99, O131 2.29, O136 2.31, Cl185 2.34, Cl183 2.37, Cl186 2.43"}, "bader_charges_e": {"O92": -1.5, "Hf182": 2.58}, "gap_eV": {"r²SCAN+rVV10": 4.8, "HSE06-D3(BJ)": 5.9}, "dipole_e_Å": -0.17}], "positions_Å": {"the reaction's top": "Si72 8.50 5.98 14.66; O92 7.40 6.69 15.68; H93 6.36 6.82 15.48; O131 8.57 9.08 16.62; O136 6.38 9.40 17.44; Hf182 7.46 7.44 17.76; Cl183 8.73 5.44 17.99; Cl184 4.76 7.29 15.86; Cl185 5.79 7.11 19.36; Cl186 8.88 8.37 19.45"}, "notes_on_the_results": {"doubts": ["Its saddle wasn't followed down to the reactants and the products."]}}, {"sort": "an attack across the Si–O bond that anchors the inhibitor", "equation": "O–[C₅H₁₃O₂Si]* + HfCl₄ → O–HfCl₃* + [C₅H₁₃O₂Si]Cl", "outcome": "DFT converged a saddle, which in the learned potential leads from the whole precursor to the products. On the way in between the inhibitors, the potential found no hump that lay above both its own top of the reaction and a level 1.1 eV under the gas.", "values": [{"quantity": "energy of the saddle, from the layer and the gas apart", "eV": {"r²SCAN+rVV10": 1.79, "HSE06-D3(BJ)": 1.85, "optB88-vdW": 1.75, "rev-vdW-DF2": 2.01, "ωB97M-V": 1.48}, "agreement": "The slab's 5 methods with dispersion agree on the sign, and span 0.53 eV, or 30% of r²SCAN+rVV10's value."}, {"quantity": "barrier, from the bound precursor to the saddle", "eV": {"r²SCAN+rVV10": 2.73, "HSE06-D3(BJ)": 2.78, "optB88-vdW": 2.76, "rev-vdW-DF2": 2.79, "ωB97M-V": 2.54}, "agreement": "The slab's 5 methods with dispersion span 0.25 eV, or 9% of r²SCAN+rVV10's value."}, {"quantity": "reaction energy with its last product in the gas, from the layer and the gas apart", "eV": {"r²SCAN+rVV10": -0.13, "HSE06-D3(BJ)": -0.29, "optB88-vdW": 0.05, "rev-vdW-DF2": -0.09, "ωB97M-V": -0.11}, "agreement": "The slab's 5 methods with dispersion disagree on the sign, and span 0.34 eV, or 262% of r²SCAN+rVV10's value."}], "states": [{"state": "the reaction's top", "energy_eV": 1.79, "lengths_Å": {"Si140–Cl183": 3.2, "Hf182–O96": 2.26, "Si140–O96": 2.47, "Hf182–Cl183": 2.46}, "height_of_its_Hf_above_the_undisturbed_layer's_highest_heavy_atom_Å": -1.8, "other_changes_among_the_surface's_own_bonds": "O77–Si140 formed", "bonded_neighbours_Å": {"O96": "Si74 1.58, Hf182 2.26", "Si140": "O157 1.62, O152 1.69, O77 1.88, C143 1.86", "Hf182": "O152 2.22, O96 2.26, Cl186 2.37, Cl185 2.38, Cl184 2.40, Cl183 2.46", "Cl183": "Hf182 2.46"}, "bader_charges_e": {"O96": -1.56, "Si140": 3.14, "Hf182": 2.55, "Cl183": -0.69}, "gap_eV": {"r²SCAN+rVV10": 4.63, "HSE06-D3(BJ)": 5.48}, "dipole_e_Å": -1.04}, {"state": "the surface without what leaves", "energy_eV": -0.13, "lengths_Å": {"Hf182–O96": 1.92}, "height_of_its_Hf_above_the_undisturbed_layer's_highest_heavy_atom_Å": -3.7, "bonded_neighbours_Å": {"O96": "Si74 1.61, Hf182 1.92", "Hf182": "O96 1.92, O92 2.27, Cl186 2.35, Cl185 2.36, Cl184 2.37"}, "bader_charges_e": {"O96": -1.46, "Hf182": 2.54}, "gap_eV": {"r²SCAN+rVV10": 4.74, "HSE06-D3(BJ)": 5.94}, "dipole_e_Å": -0.4}], "notes_on_the_results": {"doubts": ["In the learned potential its products didn't keep the equation's bonds while they lay together on the surface, so only their energy apart is given."]}}], "rates": {"celsius": [150, 250, 350], "gas_pressure_Pa": 10, "log10_collisions_with_a_site_per_second": [4.2, 4.1, 4.1], "the_whole_molecule": {"vibrations": "estimated", "entropy_of_adsorption_J_per_mol_K_at_250_C_and_1_bar": -213, "desorption": {"log10_prefactor_per_second_at_250_C": 19.0, "arrhenius_activation_energy_eV_at_250_C": {"r²SCAN+rVV10": 0.96, "rev-vdW-DF2": 0.79, "optB88-vdW": 1.02, "HSE06-D3(BJ)": 0.95, "ωB97M-V": 1.07}, "log10_rate_constant_per_second": {"r²SCAN+rVV10": [7.6, 9.8, 11.3], "rev-vdW-DF2": [9.6, 11.4, 12.6], "optB88-vdW": [6.9, 9.2, 10.8], "HSE06-D3(BJ)": [7.7, 9.9, 11.4], "ωB97M-V": [6.3, 8.8, 10.4], "spread": [3.3, 2.6, 2.2]}}, "log10_share_of_sites_taken_if_it_did_not_react": {"r²SCAN+rVV10": [-3.5, -5.7, -7.2], "rev-vdW-DF2": [-5.5, -7.3, -8.6], "optB88-vdW": [-2.7, -5.1, -6.7], "HSE06-D3(BJ)": [-3.6, -5.8, -7.3], "ωB97M-V": [-2.2, -4.7, -6.3], "spread": [3.3, 2.6, 2.3]}}, "reactions": [{"equation": "O–H* + HfCl₄ → O–HfCl₃* + HCl", "vibrations": "calculated and from the clean face and estimated", "over_its_transition_state_from_the_bound_molecule": {"log10_prefactor_per_second_at_250_C": 13.1, "arrhenius_activation_energy_eV_at_250_C": {"r²SCAN+rVV10": 1.01, "rev-vdW-DF2": 1.22, "optB88-vdW": 1.19, "HSE06-D3(BJ)": 1.07, "ωB97M-V": 0.9}, "log10_rate_constant_per_second": {"r²SCAN+rVV10": [1.1, 3.4, 5.0], "rev-vdW-DF2": [-1.4, 1.4, 3.3], "optB88-vdW": [-1.0, 1.7, 3.5], "HSE06-D3(BJ)": [0.4, 2.8, 4.4], "ωB97M-V": [2.4, 4.4, 5.8], "spread": [3.8, 3.0, 2.5]}}, "log10_reverse_rate_constant_per_second": {"r²SCAN+rVV10": [9.6, 10.0, 10.2], "rev-vdW-DF2": [9.4, 9.8, 10.1], "optB88-vdW": [9.3, 9.7, 10.0], "HSE06-D3(BJ)": [9.6, 10.0, 10.2], "ωB97M-V": [9.3, 9.8, 10.0], "spread": [0.3, 0.3, 0.2]}, "desorption_of_its_by_product": {"log10_prefactor_per_second_at_250_C": 15.6, "arrhenius_activation_energy_eV_at_250_C": {"r²SCAN+rVV10": 0.33, "optB88-vdW": 0.36, "ωB97M-V": 0.3}, "log10_rate_constant_per_second": {"r²SCAN+rVV10": [11.6, 12.4, 12.9], "rev-vdW-DF2": [12.7, "at once", "at once"], "optB88-vdW": [11.4, 12.2, 12.7], "HSE06-D3(BJ)": [12.4, "at once", "at once"], "ωB97M-V": [12.1, 12.8, "at once"], "spread": [1.3, null, null]}}, "log10_chance_that_a_colliding_molecule_reacts_before_it_leaves": {"r²SCAN+rVV10": [-6.5, -6.4, -6.3], "rev-vdW-DF2": [-11.0, -10.1, -9.4], "optB88-vdW": [-7.9, -7.5, -7.3], "HSE06-D3(BJ)": [-7.4, -7.1, -6.9], "ωB97M-V": [-3.9, -4.3, -4.6], "spread": [7.1, 5.8, 4.8]}, "log10_rate_per_site_per_second_if_it_were_the_only_reaction": {"r²SCAN+rVV10": [-2.4, -2.3, -2.2], "rev-vdW-DF2": [-6.9, -6.0, -5.3], "optB88-vdW": [-3.7, -3.4, -3.2], "HSE06-D3(BJ)": [-3.2, -3.0, -2.8], "ωB97M-V": [0.2, -0.2, -0.5], "spread": [7.1, 5.8, 4.8]}}, {"equation": "O–[C₅H₁₃O₂Si]* + HfCl₄ → O–HfCl₃* + [C₅H₁₃O₂Si]Cl, where the inhibitor's group is in square brackets", "vibrations": "estimated", "over_its_transition_state_from_the_bound_molecule": {"log10_prefactor_per_second_at_250_C": 13.1, "log10_rate_constant_per_second": {"r²SCAN+rVV10": [-20.0, -13.6, -9.3], "rev-vdW-DF2": [-20.6, -14.2, -9.8], "optB88-vdW": [-20.3, -13.9, -9.6], "HSE06-D3(BJ)": [-20.5, -14.1, -9.7], "ωB97M-V": [-17.6, -11.7, -7.8], "spread": [3.0, 2.5, 2.0]}}, "log10_rate_per_site_per_second_if_it_were_the_only_reaction": {"r²SCAN+rVV10": [-23.4, -19.4, -16.6], "rev-vdW-DF2": [-26.1, -21.5, -18.4], "optB88-vdW": [-23.0, -19.0, -16.2], "HSE06-D3(BJ)": [-24.1, -19.9, -17.0], "ωB97M-V": [-19.8, -16.4, -14.1], "spread": [6.3, 5.1, 4.3]}}]}}, "on_the_layer_with_one_molecule_missing": {"the_layer_alone": {"room_above_the_roomiest_site_Å": 3.2, "gap_eV": {"r²SCAN+rVV10": 5.48, "HSE06-D3(BJ)": 6.57}, "band_edges_from_the_vacuum_eV": {"r²SCAN+rVV10": {"highest_filled": -6.61, "lowest_empty": -1.13}, "HSE06-D3(BJ)": {"highest_filled": -7.44, "lowest_empty": -0.87}}, "dipole_e_Å": 0.13}, "binding": {"value": {"quantity": "adsorption energy of the whole precursor, which is negative where it binds", "eV": {"r²SCAN+rVV10": -1.26, "HSE06-D3(BJ)": -1.35, "optB88-vdW": -1.33, "rev-vdW-DF2": -1.04, "ωB97M-V": -1.37}, "agreement": "The slab's 5 methods with dispersion agree on the sign, and span 0.33 eV, or 26% of r²SCAN+rVV10's value."}, "held_by": "bonding of its Hf to the face's O", "shortest_distances_Å": {"its Hf to the face's O": 2.23}, "height_of_its_Hf_above_the_undisturbed_layer's_highest_heavy_atom_Å": -2.6, "bader_charge_of_the_bound_molecule_e": -0.07}, "reactions": [{"sort": "exchange of its Cl with the face's O–H", "equation": "O–H* + HfCl₄ → O–HfCl₃* + HCl", "outcome": "DFT converged a saddle. On the way in between the inhibitors, the potential found no hump that lay above both its own top of the reaction and a level 1.1 eV under the gas.", "doubts": ["Some of these results are doubtful; see the notes after them."], "values": [{"quantity": "energy of the saddle, from the layer and the gas apart", "eV": {"r²SCAN+rVV10": -0.81, "HSE06-D3(BJ)": -0.92, "optB88-vdW": -0.9, "rev-vdW-DF2": -0.63, "ωB97M-V": -0.84}, "agreement": "The slab's 5 methods with dispersion agree on the sign, and span 0.29 eV, or 36% of r²SCAN+rVV10's value."}, {"quantity": "barrier, from the bound precursor to the saddle", "eV": {"r²SCAN+rVV10": 0.46, "HSE06-D3(BJ)": 0.43, "optB88-vdW": 0.43, "rev-vdW-DF2": 0.41, "ωB97M-V": 0.53}, "agreement": "The slab's 5 methods with dispersion span 0.12 eV, or 26% of r²SCAN+rVV10's value."}, {"quantity": "that top less the same reaction's on the clean face, each from its own reactants apart, in its own cell and at its own best site, which needn't be the same one", "eV": {"r²SCAN+rVV10": -0.08, "HSE06-D3(BJ)": -0.19, "optB88-vdW": -0.21, "rev-vdW-DF2": -0.16, "ωB97M-V": -0.12}, "agreement": "The slab's 5 methods with dispersion agree on the sign, and span 0.13 eV, about a value near zero."}, {"quantity": "reaction energy with all the products on the surface, from the layer and the gas apart", "eV": {"r²SCAN+rVV10": -1.12, "HSE06-D3(BJ)": -1.28, "optB88-vdW": -1.29, "rev-vdW-DF2": -0.97, "ωB97M-V": -1.26}, "agreement": "The slab's 5 methods with dispersion agree on the sign, and span 0.32 eV, or 29% of r²SCAN+rVV10's value."}, {"quantity": "reaction energy with its last product in the gas, from the layer and the gas apart", "eV": {"r²SCAN+rVV10": -0.79, "HSE06-D3(BJ)": -0.94, "optB88-vdW": -0.93, "rev-vdW-DF2": -0.67, "ωB97M-V": -0.95}, "agreement": "The slab's 5 methods with dispersion agree on the sign, and span 0.28 eV, or 35% of r²SCAN+rVV10's value."}], "states": [{"state": "the reaction's top", "energy_eV": -0.81, "lengths_Å": {"H97–Cl164": 1.43, "Hf162–O96": 2.03, "O96–H97": 1.35, "Hf162–Cl164": 2.83}, "height_of_its_Hf_above_the_undisturbed_layer's_highest_heavy_atom_Å": -3.2, "bonded_neighbours_Å": {"O96": "Si74 1.62, Hf162 2.03", "H97": "Cl164 1.43", "Hf162": "O96 2.03, O92 2.31, Cl163 2.35, Cl166 2.35, Cl165 2.36, Cl164 2.83", "Cl164": "H97 1.43, Hf162 2.83"}, "bader_charges_e": {"O96": -1.48, "H97": 0.5, "Hf162": 2.55, "Cl164": -0.54}, "gap_eV": {"r²SCAN+rVV10": 4.42, "HSE06-D3(BJ)": 5.54}, "dipole_e_Å": -0.28}, {"state": "the products on the surface", "energy_eV": -1.12, "lengths_Å": {"H97–Cl164": 1.3, "Hf162–O96": 1.91, "O96–H97": 3.34, "Hf162–Cl164": 4.21}, "height_of_its_Hf_above_the_undisturbed_layer's_highest_heavy_atom_Å": -3.5, "bonded_neighbours_Å": {"O96": "Si74 1.61, Hf162 1.91", "H97": "Cl164 1.30", "Hf162": "O96 1.91, O92 2.27, Cl163 2.35, Cl165 2.36, Cl166 2.39", "Cl164": "H97 1.30"}, "bader_charges_e": {"O96": -1.46, "H97": 0.34, "Hf162": 2.54, "Cl164": -0.37}, "gap_eV": {"r²SCAN+rVV10": 4.64, "HSE06-D3(BJ)": 5.83}, "dipole_e_Å": -0.31}, {"state": "the surface without what leaves", "energy_eV": -0.79, "lengths_Å": {"Hf162–O96": 1.92}, "height_of_its_Hf_above_the_undisturbed_layer's_highest_heavy_atom_Å": -3.5, "bonded_neighbours_Å": {"O96": "Si74 1.61, Hf162 1.92", "Hf162": "O96 1.92, O92 2.31, Cl166 2.35, Cl163 2.35, Cl165 2.37"}, "bader_charges_e": {"O96": -1.46, "Hf162": 2.54}, "gap_eV": {"r²SCAN+rVV10": 4.83, "HSE06-D3(BJ)": 6.01}, "dipole_e_Å": -0.17}], "positions_Å": {"the reaction's top": "Si74 7.38 1.93 14.75; O92 7.45 5.76 15.77; O96 7.32 2.91 16.04; H97 7.95 2.74 17.22; Hf162 6.09 4.28 16.91; Cl163 4.60 4.82 15.18; Cl164 8.09 3.16 18.58; Cl165 6.04 5.95 18.58; Cl166 4.63 2.71 17.87"}, "notes_on_the_results": {"doubts": ["Its saddle wasn't followed down to the reactants and the products."]}}, {"sort": "an attack across the Si–O bond that anchors the inhibitor", "equation": "O–[C₅H₁₃O₂Si]* + HfCl₄ → O–HfCl₃* + [C₅H₁₃O₂Si]Cl"}], "rates": {"celsius": [150, 250, 350], "gas_pressure_Pa": 10, "log10_collisions_with_a_site_per_second": [4.2, 4.1, 4.1], "the_whole_molecule": {"vibrations": "estimated", "entropy_of_adsorption_J_per_mol_K_at_250_C_and_1_bar": -187, "desorption": {"log10_prefactor_per_second_at_250_C": 17.6, "arrhenius_activation_energy_eV_at_250_C": {"r²SCAN+rVV10": 1.28, "rev-vdW-DF2": 1.06, "optB88-vdW": 1.35, "HSE06-D3(BJ)": 1.37, "ωB97M-V": 1.4}, "log10_rate_constant_per_second": {"r²SCAN+rVV10": [2.3, 5.3, 7.2], "rev-vdW-DF2": [5.0, 7.5, 9.1], "optB88-vdW": [1.5, 4.6, 6.7], "HSE06-D3(BJ)": [1.3, 4.4, 6.5], "ωB97M-V": [1.0, 4.2, 6.3], "spread": [4.0, 3.3, 2.8]}}, "log10_share_of_sites_taken_if_it_did_not_react": {"r²SCAN+rVV10": [0.0, -1.2, -3.2], "rev-vdW-DF2": [-0.9, -3.4, -5.0], "optB88-vdW": [0.0, -0.6, -2.6], "HSE06-D3(BJ)": [0.0, -0.5, -2.5], "ωB97M-V": [0.0, -0.4, -2.3], "spread": [0.9, 3.0, 2.7]}}, "reactions": [{"equation": "O–H* + HfCl₄ → O–HfCl₃* + HCl", "vibrations": "calculated and from the clean face and estimated", "over_its_transition_state_from_the_bound_molecule": {"log10_prefactor_per_second_at_250_C": 13.1, "arrhenius_activation_energy_eV_at_250_C": {"r²SCAN+rVV10": 0.45, "rev-vdW-DF2": 0.4, "optB88-vdW": 0.42, "HSE06-D3(BJ)": 0.42, "ωB97M-V": 0.53}, "log10_rate_constant_per_second": {"r²SCAN+rVV10": [7.8, 8.8, 9.5], "rev-vdW-DF2": [8.3, 9.2, 9.9], "optB88-vdW": [8.1, 9.0, 9.7], "HSE06-D3(BJ)": [8.1, 9.1, 9.7], "ωB97M-V": [6.9, 8.1, 8.9], "spread": [1.4, 1.1, 1.0]}}, "log10_reverse_rate_constant_per_second": {"r²SCAN+rVV10": [9.9, 10.5, 10.9], "rev-vdW-DF2": [9.6, 10.3, 10.7], "optB88-vdW": [9.0, 9.7, 10.2], "HSE06-D3(BJ)": [9.4, 10.1, 10.5], "ωB97M-V": [8.7, 9.5, 10.0], "spread": [1.2, 1.0, 0.9]}, "desorption_of_its_by_product": {"log10_rate_constant_per_second": {"r²SCAN+rVV10": [12.5, "at once", "at once"], "rev-vdW-DF2": ["at once", "at once", "at once"], "optB88-vdW": [12.2, 12.9, "at once"], "HSE06-D3(BJ)": [12.5, "at once", "at once"], "ωB97M-V": [12.9, "at once", "at once"]}}, "log10_chance_that_a_colliding_molecule_reacts_before_it_leaves": {"r²SCAN+rVV10": [0.0, 0.0, 0.0], "rev-vdW-DF2": [0.0, 0.0, -0.1], "optB88-vdW": [0.0, 0.0, 0.0], "HSE06-D3(BJ)": [0.0, 0.0, 0.0], "ωB97M-V": [0.0, 0.0, 0.0], "spread": [0.0, 0.0, 0.1]}, "log10_rate_per_site_per_second_if_it_were_the_only_reaction": {"r²SCAN+rVV10": [4.2, 4.1, 4.1], "rev-vdW-DF2": [4.2, 4.1, 4.0], "optB88-vdW": [4.2, 4.1, 4.1], "HSE06-D3(BJ)": [4.2, 4.1, 4.1], "ωB97M-V": [4.2, 4.1, 4.1], "spread": [0.0, 0.0, 0.1]}}, {"equation": "O–[C₅H₁₃O₂Si]* + HfCl₄ → O–HfCl₃* + [C₅H₁₃O₂Si]Cl, where the inhibitor's group is in square brackets", "vibrations": "estimated", "over_its_transition_state_from_the_bound_molecule": {"log10_prefactor_per_second_at_250_C": 13.1, "log10_rate_constant_per_second": {"r²SCAN+rVV10": [-12.0, -7.2, -4.0], "rev-vdW-DF2": [-12.3, -7.4, -4.1], "optB88-vdW": [-13.1, -8.1, -4.7], "HSE06-D3(BJ)": [-14.1, -8.9, -5.3], "ωB97M-V": [-11.2, -6.5, -3.4], "spread": [2.9, 2.4, 1.9]}}, "log10_rate_per_site_per_second_if_it_were_the_only_reaction": {"r²SCAN+rVV10": [-12.0, -8.4, -7.1], "rev-vdW-DF2": [-13.2, -10.8, -9.1], "optB88-vdW": [-13.1, -8.7, -7.3], "HSE06-D3(BJ)": [-14.1, -9.4, -7.8], "ωB97M-V": [-11.2, -6.9, -5.6], "spread": [2.9, 3.9, 3.5]}}]}}, "run_times": ["annealing of the layer with the learned potential PET-MAD and D3(BJ), 2 runs (161 to 181 atoms): 995 to 1,397 s each on 16 vCPUs (AMD EPYC, Intel Xeon).", "search for the precursor's poses on the layer with the learned potential PET-MAD and D3(BJ), 2 runs (166 to 186 atoms): 801 to 1,139 s each on 16 vCPUs (AMD EPYC).", "search for the precursor's reaction in the layer with the learned potential PET-MAD and D3(BJ), 4 runs (166 to 186 atoms): 3,644 to 5,332 s each on 16 vCPUs (AMD EPYC).", "r²SCAN+rVV10 relaxation of a molecule in the DFT code, with the learned potential PET-MAD choosing the steps, 4 runs (2 to 22 atoms): 15 to 76 s each on 8 vCPUs (AMD EPYC).", "r²SCAN+rVV10 single point of a molecule in the DFT code, with a search for lower electronic states, 4 runs (2 to 22 atoms): 16 to 75 s each on 8 vCPUs (AMD EPYC).", "r²SCAN+rVV10 relaxation, with the learned potential PET-MAD choosing the steps, 28 runs (144 to 186 atoms): 30 to 360 s each on 16 vCPUs (AMD EPYC, Intel Xeon).", "anneals by molecular dynamics, and relaxations with a learned potential, and not DFT, 6 runs (166 to 186 atoms): 37 to 110 s each on one shared H100.", "r²SCAN+rVV10 single point, with a search for lower electronic states, 17 runs (144 to 186 atoms): 89 to 510 s each on 16 vCPUs (AMD EPYC, Intel Xeon).", "r²SCAN+rVV10 search for a saddle in the DFT code, with the learned potential PET-MAD choosing the steps, 8 runs (166 to 186 atoms): 112 to 228 s each on 16 vCPUs (AMD EPYC).", "rev-vdW-DF2 single point, with a search for lower electronic states, 3 runs (161 to 184 atoms): 63 to 73 s each on 16 vCPUs (AMD EPYC).", "optB88-vdW single point, with a search for lower electronic states, 3 runs (161 to 184 atoms): 54 to 68 s each on 16 vCPUs (AMD EPYC).", "HSE06-D3(BJ) single point, with a search for lower electronic states (181 atoms): 14 s on one H100.", "ωB97M-V single point, with a search for lower electronic states, 2 runs (161 to 181 atoms): 31 s each on one H200.", "rev-vdW-DF2 single point of a molecule in the DFT code, with a search for lower electronic states, 4 runs (2 to 22 atoms): 15 to 37 s each on 8 vCPUs (AMD EPYC).", "optB88-vdW single point of a molecule in the DFT code, with a search for lower electronic states, 4 runs (2 to 22 atoms): 11 to 37 s each on 8 vCPUs (AMD EPYC).", "HSE06-D3(BJ) single point of a molecule in the DFT code, with a search for lower electronic states, 2 runs (2 to 5 atoms): 14 to 31 s each on 8 vCPUs (AMD EPYC).", "ωB97M-V single point of a molecule in the DFT code, with a search for lower electronic states, 2 runs (2 to 5 atoms): 35 to 54 s each on 8 vCPUs (AMD EPYC).", "HSE06-D3(BJ) single point of a molecule in the DFT code, with a search for lower electronic states, 2 runs (22 atoms): 12 to 14 s each on one H200.", "ωB97M-V single point of a molecule in the DFT code, with a search for lower electronic states, 2 runs (22 atoms): 18 to 20 s each on one H200.", "rev-vdW-DF2 single points on 6 structures in the DFT code, with a search for lower electronic states (186 atoms): 338 s on 16 vCPUs (AMD EPYC).", "optB88-vdW single points on 6 structures in the DFT code, with a search for lower electronic states (186 atoms): 837 s on 16 vCPUs (Intel Xeon).", "HSE06-D3(BJ) single points on 6 structures in the DFT code, with a search for lower electronic states (186 atoms): 94 s on one H100.", "ωB97M-V single points on 6 structures in the DFT code, with a search for lower electronic states (186 atoms): 221 s on one H100.", "r²SCAN+rVV10 force constants by finite differences in the DFT code, 4 runs (161 to 186 atoms): 247 to 1,699 s each on 16 vCPUs (AMD EPYC, Intel Xeon).", "r²SCAN+rVV10 force constants by finite differences in the DFT code (5 atoms): 127 s on 8 vCPUs (AMD EPYC).", "HSE06-D3(BJ) single point, with a search for lower electronic states (161 atoms): 16 s on one H200.", "rev-vdW-DF2 single points on 7 structures in the DFT code, with a search for lower electronic states (166 atoms): 367 s on 16 vCPUs (AMD EPYC).", "optB88-vdW single points on 7 structures in the DFT code, with a search for lower electronic states (166 atoms): 374 s on 16 vCPUs (AMD EPYC).", "HSE06-D3(BJ) single points on 7 structures in the DFT code, with a search for lower electronic states (166 atoms): 117 s on one H200.", "ωB97M-V single points on 7 structures in the DFT code, with a search for lower electronic states (166 atoms): 226 s on one H200.", "HSE06-D3(BJ) single point, with a search for lower electronic states (184 atoms): 215 s on 16 vCPUs (AMD EPYC).", "a run of the DFT code that needed more memory (184 atoms): 764 s on 16 vCPUs (AMD EPYC).", "ωB97M-V single point, with a search for lower electronic states (184 atoms): 464 s on 32 vCPUs (AMD EPYC).", "search for the precursor's way in between the inhibitors with the learned potential PET-MAD and D3(BJ) (186 atoms): 1,049 s on 16 vCPUs (Intel Xeon)."]}